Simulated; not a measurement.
{"formula": "Co3In4", "space_group": "R-3m", "property": "plasma frequency and Fermi velocity", "method": {"name": "r²SCAN", "program": "The DFT code and BoltzTraP2 26.3.1", "known_error": "In our tests on 28 metals, its plasma frequencies missed the measured ones by 13% in the median and were mostly too high, most of all in the magnets Fe and FeSn, at 1.7 and 2.6 times the measured."}, "notes": ["BoltzTraP2 interpolated the bands from 1744 irreducible k-points. The sums over the Fermi surface are at 300 K, without spin–orbit coupling, averaged over magnetic domains. The plasma frequency is Drude's, unscreened. All electrons are taken to have one mean free path λ, which isn't calculated. Correlations that make electrons heavier are left out.", "These are the figures of the magnetic order that is given, and can change much with that order.", "The remaining notes are on the crystal's structure and ground state.", "r²SCAN puts the magnetic metals Cr, Fe and Co too low in energy beside many of their compounds, so one that has been made can seem unstable, most of all where that element is among its competing phases.", "r²SCAN can give a metal moments that are too large, or that the real one lacks, and can choose the wrong order."], "caution": "The crystal's structure or ground state is in some doubt; see the notes after the results.", "values": {"plasma_frequency_eV": 2.65, "rms_fermi_velocity_1e5_m_per_s": 2.74, "resistivity_times_mean_free_path_1e-16_ohm_m2": 21.6, "lowest_plasma_frequency_eV": 1.97, "highest_plasma_frequency_eV": 2.94, "resistivity_times_mean_free_path_along_best_axis_1e-16_ohm_m2": 17.9, "resistivity_times_mean_free_path_along_worst_axis_1e-16_ohm_m2": 37.3}, "structure": {"cell": {"a": 4.408, "c": 21.361}, "sites": [["Co", "3a", 0, 0, 0], ["Co", "6c", 0, 0, 0.2528], ["In", "6c", 0, 0, 0.1274], ["In", "6c", 0, 0, 0.3774]], "relaxed_in": "r²SCAN", "starting_structure": "a guess, made by putting other elements into a known structure and scaling its cell"}, "ground_state": {"method": "r²SCAN", "program": "dft", "energy_above_hull_meV_per_atom": 146, "magnetic_order": "antiferromagnetic"}, "notes_on_the_results": {"notes": ["The plasma frequency is 2.94 eV in the ab plane and 1.97 along c, with a root mean square of 2.65. On their own k-mesh, these sums have 0.61 states per eV and atom at the Fermi level.", "The resistivity times λ is 17.9 × 10⁻¹⁶ Ω m² in the ab plane and 37.3 along c, with a harmonic mean of 21.6.", "The remaining notes are on the crystal's structure and ground state.", "In its magnetic order, a distortion strains the crystal by up to 0.6% and shifts atoms by up to 0.02 Å, which is averaged out in the structure that is given."]}, "run_times": {"this_property": ["r²SCAN single point with band energies, 11 runs (14 atoms, 432 k-points, spin-polarised): from 42 s (bands at 100 k-points) to 3.4 min (bands at 320 k-points) on 16 vCPUs (AMD EPYC), summing to 14 min.", "BoltzTraP2, band interpolation and Boltzmann transport, 4 runs (14 atoms, 20 bands): from 3 s (100 irreducible k-points) to 17 s (1,744 irreducible k-points) on 4 vCPUs (AMD EPYC), summing to 35 s.", "Together these used 3.8 vCPU-hours."]}}